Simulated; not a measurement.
{"formula": "CuAlTeS", "space_group": "I2_12_12_1", "property": "band gap", "method": {"name": "HSE06, without phonons or spin–orbit coupling, but for the values that name the coupling", "program": "dft", "known_error": "In our tests on 80 compounds of Cu or Ag, HSE06 missed the measured gap by 0.35 eV on average, and was usually too narrow."}, "notes": ["The change that spin–orbit coupling makes to the gap is from HSE06 made self-consistent with it."], "values": {"band_gap_eV": 1.77, "gap_type": "direct", "valence_top_at": "Γ", "conduction_bottom_at": "Γ", "least_direct_gap_eV": 1.77, "band_gap_with_spin_orbit_eV": 1.65, "least_direct_gap_with_spin_orbit_eV": 1.65}, "structure": {"cell": {"a": 5.676, "b": 5.689, "c": 11.198}, "sites": [["Cu", "4c", 0, 0.25, 0.1009], ["Al", "4c", 0, 0.25, 0.6105], ["Te", "4a", 0.2376, 0, 0.25], ["S", "4b", 0.25, 0.5139, 0]], "relaxed_in": "r²SCAN", "starting_structure": "a calculated one from the Open Quantum Materials Database"}, "ground_state": {"method": "r²SCAN", "program": "dft", "energy_above_hull_meV_per_atom": 71, "band_gap_eV": 1.18, "band_gap_with_spin_orbit_eV": 1.11, "magnetic_order": "none"}, "run_times": {"this_property": ["HSE06 single point with band energies (8 atoms, 75 k-points, bands at 5 k-points): 26 s on 16 vCPUs (AMD EPYC).", "HSE06 single point (8 atoms, 3×3×3 k-mesh): 8 s on 16 vCPUs (AMD EPYC).", "HSE06+SOC single point (8 atoms, 3×3×3 k-mesh): 43 s on 16 vCPUs (AMD EPYC).", "Together these used 21 vCPU-minutes."]}}